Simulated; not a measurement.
{"formula": "AgMnSnTe3", "space_group": "P2_1/m", "property": "orbital make-up of the electronic states", "method": {"name": "r²SCAN+rVV10, with Löwdin's projections of the states", "program": "our DFT code", "known_error": "In our tests on 61 crystals, our DFT code and VASP agreed within 0.05 eV on a centre and 1 point on a share nine times in ten, but another choice of orbitals often changes a share by 10 to 60% of itself, and typically moves a centre by 0.1 eV, or by 0.3 for an early metal's d and 0.7 for a metal's p."}, "notes": ["Our DFT code projects the states on free atoms' orbitals, made orthogonal by Löwdin's method, and our own script averages over energy, so counts and shares are approximate.", "A shell's centre is the mean energy of the middle 80% of its filled states, over all its element's atoms, and its marks are the means around their 10% and 90% points. Its count includes its share of the bonds, so a formally empty shell has one too.", "Energies are from the Fermi level, and states are counted down to −12 eV, or −17 for Sn 5s, Sn 5p, Te 5s and Te 5p. A shell may have gaps between its marks, so its centre is a mean and needn't be a level. Weight in a distant band can pull a mark far out, and the centre too.", "Densities of states are of both spins, and are converged to about 5%, except beside narrow peaks and in dips. Those at the Fermi level are averaged over about 0.1 eV, so beside a steep edge they take in its tail.", "The rest of the states lies in shells that aren't named, such as most elements' outer s, or in no orbital, as between the atoms. Most metals' empty p shells aren't projected on, so their neighbours' counts and shares take in part of that weight.", "These states are calculated without spin–orbit coupling, which would split Sn 5p and Te 5p.", "The remaining notes are on the crystal's structure and ground state.", "A non-collinear magnetic order, of which none was calculated, may be lower.", "r²SCAN+rVV10 can give a metal moments that are too large, or that the real one lacks, and can choose the wrong order."], "structure": {"cell": {"a": 7.851, "b": 4.052, "c": 10.841, "beta": 107.08}, "sites": [["Ag", "2e", 0.0906, 0.25, 0.0993], ["Mn", "2e", 0.6993, 0.25, 0.632], ["Sn", "2e", 0.3103, 0.25, 0.8118], ["Te", "2e", 0.0604, 0.25, 0.3465], ["Te", "2e", 0.5444, 0.25, 0.3615], ["Te", "2e", 0.7033, 0.25, 0.9766]], "relaxed_in": "r²SCAN+rVV10", "starting_structure": "a calculated one from the Alexandria database"}, "values": {"filled_shells": {"Ag 4d": {"electrons_per_atom": 9.9, "centre_eV": -4.47, "lower_mark_eV": -5.2, "upper_mark_eV": -3.0}, "Mn 3d": {"electrons_per_atom": 5.4, "centre_eV": -3.49, "lower_mark_eV": -4.4, "upper_mark_eV": -1.8}, "Sn 5s": {"electrons_per_atom": 1.9, "centre_eV": -6.26, "lower_mark_eV": -9.2, "upper_mark_eV": -1.4}, "Sn 5p": {"electrons_per_atom": 1.9, "centre_eV": null, "lower_mark_eV": null, "upper_mark_eV": -1.1}, "Te 5s": {"electrons_per_atom": 1.8, "centre_eV": -11.3, "lower_mark_eV": -12.2, "upper_mark_eV": -7.6}, "Te 5p": {"electrons_per_atom": 4.5, "centre_eV": -2.74, "lower_mark_eV": -5.5, "upper_mark_eV": -0.8}}, "states_at_the_fermi_level_per_eV_per_atom": 0.25, "mean_states_per_eV_per_atom_in_ranges_from_the_fermi_level": {"−1.5 to 0 eV": 0.58, "−0.3 to 0 eV": 0.29, "0 to 0.3 eV": 0.22, "0 to 1.5 eV": 0.25}, "shares_at_the_fermi_level_percent": {"Te 5p": 69, "Mn 3d": 10, "Sn 5s": 7, "Sn 5p": 5, "Ag 4d": 3, "Te 5s": 2, "the rest": 4}, "states_at_the_fermi_level_per_eV_per_atom_of_its_element": {"Ag 4d": 0.041, "Mn 3d": 0.15, "Sn 5s": 0.11, "Sn 5p": 0.075, "Te 5s": 0.008, "Te 5p": 0.34}}, "ground_state": {"method": "r²SCAN+rVV10", "program": "our DFT code", "energy_above_hull_meV_per_atom": 87, "magnetic_order": "ferromagnetic"}, "notes_on_the_results": {"notes": ["Part of Sn 5p lies far down, among the s bands, which pull its lower mark down to −11.0 eV, and can pull its centre too, which comes out at −3.98 eV, so neither is given as a value.", "Within 1.5 eV of the Fermi level the density of states, per eV and atom and averaged over about 0.1 eV, is highest (0.85) at −1.15 eV. Within 1.5 eV of the Fermi level it is lowest (0.054) at +0.90 eV."]}, "run_times": {"this_property": ["Our DFT code, r²SCAN+rVV10 single point with density of states (12 atoms, 180 k-points, 1,008-point k-mesh for the density of states, spin-polarised): 3.0 min on 16 vCPUs (Intel Xeon)."]}}